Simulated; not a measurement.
{"title": "First ligand exchange, on amorphous SiO₂ with 4.1 OH per nm²: Si(nPr)(OMe)₃ binds at O–H and loses OMe as MeOH", "sort": "first ligand exchange", "process": "Steps of this sort occur in an inhibitor's adsorption for area-selective deposition. These molecules and this surface are one of many combinations that were calculated for comparison, and need not be a working process.", "equation": "O–H* + Si(nPr)(OMe)₃ → O–Si(nPr)(OMe)₂* + MeOH", "notation": "A star marks what is bound to the surface. nPr is propyl and OMe is methoxo.", "surface": "amorphous SiO₂ with 4.1 OH per nm²", "molecules": ["Si(nPr)(OMe)₃, trimethoxy(propyl)silane", "MeOH, methanol"], "series": [{"series": "on several surfaces: Si(nPr)(OMe)₃ binds at X–H and loses OMe as MeOH", "what_changes": "the surface", "here": "amorphous SiO₂ with 4.1 OH per nm²"}, {"series": "on amorphous SiO₂ with 4.1 OH per nm²: Si(nPr)L₃ binds at O–H and loses L as HL", "what_changes": "the ligand L", "here": "OMe"}, {"series": "on amorphous SiO₂ with 4.1 OH per nm²: a precursor of Si binds at O–H and loses OMe as MeOH", "what_changes": "the rest of the precursor", "here": "Si(nPr)(OMe)₃"}, {"series": "on amorphous SiO₂ with 4.1 OH per nm²: Si(nPr)(OMe)₃ binds at O–H and loses L as HL", "what_changes": "which ligand L reacts", "here": "OMe"}, {"series": "on amorphous SiO₂ with 4.1 OH per nm²: Si(nPr)(OMe)₃ loses one OMe after another, the first as it arrives from the gas", "what_changes": "the number of ligands already lost", "here": 0}], "method": {"slab": "The slab was cut from a glass that the learned potential PET-MAD-S 1.6 quenched from the melt, and that r²SCAN+rVV10 relaxed to zero stress. Its lower part is held, and the cut bonds there are capped with H or OH. That potential chose which silanols to condense, and annealed the top, and r²SCAN+rVV10 then chose among several forms. This is one patch of 1.5 nm² of one glass, whose sites differ from each other and from other patches'. It has strained small rings, and hollows about 5 Å deep. For this record DFT relaxed all but the 34 held atoms of the slab's 101 (Si₂₉H₁₂O₆₀), in a periodic cell of 12.05 by 12.04 Å at 91° (1.45 nm²) that is 30 Å high.", "dft": "Plane-wave PAW DFT in our DFT code, with a cutoff of 540 eV (around which the plane waves fade out), the Γ point alone, Gaussian smearing of 0.01 eV and a dipole correction. Each gas is one molecule in a box, at the same cutoff. Structures were converged on r²SCAN+rVV10's own forces, to 0.03 eV/Å unless a doubt says otherwise, by our optimiser, in which a learned potential only chooses the next point. Each energy is then a single point with a search for lower electronic states, magnetic ones included. The values in HSE06-D3(BJ), rev-vdW-DF2, RPBE and ωB97M-V are such single points on r²SCAN+rVV10's structures, and not those methods' own minima or saddles. RPBE has no dispersion term, so can put a state that dispersion binds, as it does a large adsorbed molecule, far too high.", "search": "Paths were searched with the potential PET-MAD (PET-MAD-S 1.6, learned from r²SCAN without spin), with D3(BJ) added. From 14 choices of reacting atoms it relaxed 224 poses with the bonds half made, tried to climb from 32 of them to saddles, and drove the bonds from 20 other starts, and found 48 paths, repeats included. The choices were of these sorts: at an OH bonded to one Si, with that group's own hydrogen; at an OH bonded to one Si, whose proton is passed on by an OH bonded to one Si. A second learned potential made 192 further searches for saddles and relaxed 200 poses of the adsorbed gas. The path that is given began as the second potential's proposal. 10 of the lowest paths were then tried in DFT. The record gives one that runs downhill from the gas if there is one, and otherwise the lowest, preferring those without side reactions. Each saddle has a negative curvature in DFT, and was followed down on both sides. A lower path, or another reaction altogether, may exist. Any barrier between the gas and the path's start wasn't searched for in DFT.", "clusters": "A value “on a cluster” is the slab's in ωB97M-V, plus the named method's less ωB97M-V's on C6H20O4Si2, which is cut from each structure around the reacting atoms, with H on its 3 cut bonds. A gas is its own cluster. Those runs are our DFT code's, all-electron and scalar-relativistic, with the functionals in x2c-TZVPPall with added diffuse functions, and with no counterpoise correction. CCSD(T) is on restricted Hartree–Fock orbitals, with a frozen core and frozen natural orbitals, in x2c-TZVPPall, and MP2 adds the step to x2c-QZVPPall with diffuse functions, without extrapolating. Whatever the cluster leaves out, such as most of a molecule's binding by dispersion, stays the hybrid's. As a test of the cut, the change from r²SCAN+rVV10 to ωB97M-V in the barrier differs by 0.00 eV between cluster and slab, or 0% of that value.", "zero_point_terms": "They are harmonic, from the vibrations of 14 atoms at and around the reacting bonds, with all the others held. Each is for r²SCAN+rVV10's own states, and needn't suit a method whose value is between others. None is given for a value whose free molecule isn't wholly among those atoms.", "warnings": "The optimiser's points go through the program's interface for dynamics, which can warn of a trajectory's energy whenever the search jumps to an unrelated structure. A real change of electronic state at a given structure shows against its single point, and is then listed as a doubt."}, "known_errors": ["This sort of step missed our check against measurements. Against 4 measured apparent activation energies, of silanes with silica's OH and of water with Al–CH₃, with zero-point terms added, r²SCAN+rVV10 was off by 0.27 eV on average (31% of their mean size), and too low in 2. On the same structures the error was 0.26 eV (30%) in HSE06-D3(BJ), 0.28 eV (33%) in rev-vdW-DF2, 0.48 eV (56%) in RPBE. Of 5 differences over 0.3 eV between those cases, r²SCAN+rVV10 had the right sign in 3, and was off by 0.45 eV (55%) on average. One reference was measured in supercritical CO₂, and one is our slope through two measured rates. No barrier of a metal precursor, or on a nitride, was checked. As a rough test of energies, one molecule's ligand exchanges in r²SCAN+rVV10 released this share of a whole cycle's measured heat, which includes the film's condensation: 72% for Al₂O₃.", "In 97 random steps of this kind, searched with one potential, a second search with twice the tries found a path more than 0.1 eV lower, or one with no barrier, in 16, where barriers averaged 0.9 eV. Three slower ones hadn't ended, and neither search can find a mechanism that wasn't among its routes.", "On our structures, mostly of non-metals, VASP's single points repeated 133 of r²SCAN+rVV10's barriers to 0.008 eV on average (1% of their mean size), and 159 reaction energies to 0.012 eV (1%). A finer k-mesh moved such values by under 0.01 eV on average (under 1%), and by 0.17 eV at most.", "Energies are electronic ones, extrapolated to no smearing, with no zero-point, thermal or entropy terms and no spin–orbit coupling. They hold for this slab and coverage, and the slab's size wasn't varied for this case."], "reacting_bonds": {"site_and_mechanism": "at an OH bonded to one Si, with that group's own hydrogen", "bonds_to_form": ["H101–O119", "Si102–O100"], "bonds_to_break": ["O100–H101", "Si102–O119"]}, "outcome": "One saddle was found on the path.", "values": [{"quantity": "barrier", "definition": "The energy of the saddle less that of the adsorbed complex. The path itself starts 0.39 eV above the latter, and no barrier between those two was calculated.", "eV": {"r²SCAN+rVV10": 1.41, "CCSD(T) on a cluster": 1.53, "HSE06-D3(BJ)": 1.57, "rev-vdW-DF2": 1.41, "RPBE": 1.26, "ωB97M-V": 1.48}, "agreement": "The slab's 4 methods with dispersion span 0.16 eV, or 11% of r²SCAN+rVV10's value.", "zero_point_term_to_add_eV": {"r²SCAN+rVV10": -0.04}}, {"quantity": "saddle's energy from the gas", "definition": "The energy of the saddle less that of the reactants apart. It's negative where the saddle lies below the gas's level.", "eV": {"r²SCAN+rVV10": -0.01, "CCSD(T) on a cluster": 0.06, "HSE06-D3(BJ)": 0.02, "rev-vdW-DF2": 0.05, "RPBE": 1.31, "ωB97M-V": 0.01}, "agreement": "The slab's 4 methods with dispersion lie on both sides of zero, and span 0.06 eV."}, {"quantity": "reverse barrier", "definition": "The energy of the saddle less that of the path's end.", "eV": {"r²SCAN+rVV10": 1.41, "CCSD(T) on a cluster": 1.52, "HSE06-D3(BJ)": 1.56, "rev-vdW-DF2": 1.37, "RPBE": 1.52, "ωB97M-V": 1.45}, "agreement": "The slab's 4 methods with dispersion span 0.19 eV, or 13% of r²SCAN+rVV10's value.", "zero_point_term_to_add_eV": {"r²SCAN+rVV10": -0.03}}, {"quantity": "largest rise", "definition": "Each method's own largest rise from one state to a later one, between the reactants and the products, among the states that it calculated. In r²SCAN+rVV10 it's from the adsorbed complex to the saddle.", "eV": {"r²SCAN+rVV10": 1.41, "CCSD(T) on a cluster": 1.53, "HSE06-D3(BJ)": 1.57, "rev-vdW-DF2": 1.41, "RPBE": 1.31, "ωB97M-V": 1.48}, "agreement": "The slab's 4 methods with dispersion span 0.16 eV, or 11% of r²SCAN+rVV10's value.", "zero_point_term_to_add_eV": {"r²SCAN+rVV10": -0.04}}, {"quantity": "adsorption energy", "definition": "The energy of the adsorbed complex less that of the reactants apart. It's negative where the gas binds, before it reacts. Only places near the reacting sites were searched.", "eV": {"r²SCAN+rVV10": -1.42, "CCSD(T) on a cluster": -1.47, "HSE06-D3(BJ)": -1.55, "rev-vdW-DF2": -1.36, "RPBE": 0.05, "ωB97M-V": -1.47}, "agreement": "The slab's 4 methods with dispersion agree on the sign, and span 0.19 eV, or 13% of r²SCAN+rVV10's value. RPBE, without dispersion, has the opposite sign to r²SCAN+rVV10."}, {"quantity": "reaction energy", "definition": "The energy of the products apart less that of the reactants apart. It's negative where the step releases energy. The surface after was relaxed from this path's end, and may not be in its lowest form.", "eV": {"r²SCAN+rVV10": -0.93, "CCSD(T) on a cluster": -0.96, "HSE06-D3(BJ)": -1.03, "rev-vdW-DF2": -0.86, "RPBE": -0.28, "ωB97M-V": -0.94}, "agreement": "The slab's 4 methods with dispersion agree on the sign, and span 0.17 eV, or 18% of r²SCAN+rVV10's value. RPBE, without dispersion, has the same sign as r²SCAN+rVV10."}, {"quantity": "reaction energy before anything leaves", "definition": "The energy of the path's end less that of the reactants apart.", "eV": {"r²SCAN+rVV10": -1.42, "CCSD(T) on a cluster": -1.45, "HSE06-D3(BJ)": -1.54, "rev-vdW-DF2": -1.32, "RPBE": -0.21, "ωB97M-V": -1.43}, "agreement": "The slab's 4 methods with dispersion agree on the sign, and span 0.22 eV, or 15% of r²SCAN+rVV10's value. RPBE, without dispersion, has the same sign as r²SCAN+rVV10."}, {"quantity": "desorption energy of what leaves", "definition": "The energy of the products apart less that of the path's end. It includes the surface's relaxation afterwards, and no barrier to it was searched for.", "eV": {"r²SCAN+rVV10": 0.49, "CCSD(T) on a cluster": 0.5, "HSE06-D3(BJ)": 0.5, "rev-vdW-DF2": 0.46, "RPBE": -0.07, "ωB97M-V": 0.5}, "agreement": "The slab's 4 methods with dispersion agree on the sign, and span 0.04 eV, or 8% of r²SCAN+rVV10's value. RPBE, without dispersion, has the opposite sign to r²SCAN+rVV10.", "zero_point_term_to_add_eV": {"r²SCAN+rVV10": -0.04}}], "rate_constants": {"about": "log₁₀ of rates in s⁻¹ over one saddle at one site, by harmonic transition-state theory. Each takes its method's energies, and r²SCAN+rVV10's quantum vibrations of the atoms that the zero-point terms cover, with those under 50 cm⁻¹ raised to that. The spread is that of the methods with dispersion. It isn't the whole error, since tunnelling, other paths, anharmonic motion and the other atoms' entropy are left out. None is given where a barrier is too low for the theory, or from a molecule that the method binds by under 3kT. They haven't been checked against measurements, and aren't rates of growth or etching.", "tables": [{"of": "From the adsorbed complex over the saddle. The molecule can desorb instead, so this doesn't rank gases by how readily they react.", "rates": [{"celsius": 100, "log10_per_second": {"r²SCAN+rVV10": -5.9, "CCSD(T) on a cluster": -7.6, "HSE06-D3(BJ)": -8.1, "rev-vdW-DF2": -5.9, "RPBE": null, "ωB97M-V": -6.9}, "spread_in_decades": 2.2}, {"celsius": 200, "log10_per_second": {"r²SCAN+rVV10": -2.0, "CCSD(T) on a cluster": -3.3, "HSE06-D3(BJ)": -3.7, "rev-vdW-DF2": -2.0, "RPBE": null, "ωB97M-V": -2.8}, "spread_in_decades": 1.7}, {"celsius": 300, "log10_per_second": {"r²SCAN+rVV10": 0.5, "CCSD(T) on a cluster": -0.5, "HSE06-D3(BJ)": -0.8, "rev-vdW-DF2": 0.5, "RPBE": null, "ωB97M-V": -0.1}, "spread_in_decades": 1.3}, {"celsius": 400, "log10_per_second": {"r²SCAN+rVV10": 2.3, "CCSD(T) on a cluster": 1.4, "HSE06-D3(BJ)": 1.2, "rev-vdW-DF2": 2.3, "RPBE": null, "ωB97M-V": 1.8}, "spread_in_decades": 1.1}]}, {"of": "Backwards from the path's end over the saddle. The molecule can desorb instead, so this doesn't rank gases by how readily they react.", "rates": [{"celsius": 100, "log10_per_second": {"r²SCAN+rVV10": -7.3, "CCSD(T) on a cluster": -8.8, "HSE06-D3(BJ)": -9.4, "rev-vdW-DF2": -6.8, "RPBE": null, "ωB97M-V": -7.9}, "spread_in_decades": 2.6}, {"celsius": 200, "log10_per_second": {"r²SCAN+rVV10": -3.5, "CCSD(T) on a cluster": -4.6, "HSE06-D3(BJ)": -5.1, "rev-vdW-DF2": -3.0, "RPBE": null, "ωB97M-V": -3.9}, "spread_in_decades": 2.1}, {"celsius": 300, "log10_per_second": {"r²SCAN+rVV10": -1.0, "CCSD(T) on a cluster": -1.9, "HSE06-D3(BJ)": -2.3, "rev-vdW-DF2": -0.6, "RPBE": null, "ωB97M-V": -1.3}, "spread_in_decades": 1.7}, {"celsius": 400, "log10_per_second": {"r²SCAN+rVV10": 0.8, "CCSD(T) on a cluster": 0.0, "HSE06-D3(BJ)": -0.3, "rev-vdW-DF2": 1.1, "RPBE": null, "ωB97M-V": 0.5}, "spread_in_decades": 1.4}]}]}, "notes": ["A separate search over sites and conformers found no product of this equation alone that lies more than 0.05 eV below this path's."], "states": {"about": "All of these are r²SCAN+rVV10's, unless a key names another method. An atom's number is its place in the cell, and a bonded neighbour is any atom within about 1.3 times the sum of the covalent radii, which at a saddle can be a mere contact. Energies count from the surface before the step, with any arriving gas far away. An imaginary wavenumber is from DFT's curvature along a direction that the optimiser's model gave, so its size is a lower limit. Stiff vibrations are the harmonic ones above 1300 cm⁻¹, of the atoms around the reacting bonds alone. A slab's gap and edges are those of the whole thin slab at its k-points, surface states and underside included, so they aren't the material's own. Where a molecule has no bound empty level, its LUMO is a state of its box. The dipole is the whole cell's, and is positive where its positive end is on top.", "in_order": [{"state": "the surface before the step", "is": "a minimum", "lengths_Å": {"O100–H101": 0.96}, "stiff_vibrations_per_cm": [3866], "bonded_neighbours_Å": {"O100": "H101 0.96, Si79 1.63", "H101": "O100 0.96"}, "bader_charges_e": {"O100": -1.44, "H101": 0.62}, "gap_eV": {"r²SCAN+rVV10": 6.22, "HSE06-D3(BJ)": 7.34}, "band_edges_from_the_vacuum_eV": {"r²SCAN+rVV10": {"highest_filled": -8.15, "lowest_empty": -1.93}, "HSE06-D3(BJ)": {"highest_filled": -9.09, "lowest_empty": -1.75}}, "dipole_e_Å": -0.49}, {"state": "the arriving gas", "is": "a molecule of SiC₆H₁₆O₃", "lengths_Å": {"Si102–O119": 1.63}, "bonded_neighbours_Å": {"Si102": "O124 1.63, O119 1.63, O114 1.64, C105 1.85", "O119": "C118 1.42, Si102 1.63"}, "bader_charges_e": {"Si102": 3.23, "O119": -1.41}, "homo_lumo_gap_eV": {"r²SCAN+rVV10": 6.5, "HSE06-D3(BJ)": 6.95}}, {"state": "the adsorbed complex", "is": "a minimum off the path, the lowest that was found with the gas whole, which may lie at another site", "energy_eV": -1.42, "lengths_Å": {"Si102–O119": 1.65, "O124–H93": 1.68, "O119–H101": 1.72}, "bonded_neighbours_Å": {"H93": "O92 0.98", "H101": "O100 0.98", "Si102": "O114 1.63, O119 1.65, O124 1.66, C105 1.84", "O119": "C118 1.44, Si102 1.65", "O124": "C123 1.43, Si102 1.66"}, "bader_charges_e": {"H93": 0.66, "H101": 0.67, "Si102": 3.22, "O119": -1.4, "O124": -1.41, "sum over the atoms from the gas": 0.08}, "gap_eV": {"r²SCAN+rVV10": 5.46, "HSE06-D3(BJ)": 6.45}, "dipole_e_Å": -0.26}, {"state": "the path's start", "is": "a minimum", "energy_eV": -1.03, "lengths_Å": {"H101–O119": 1.68, "Si102–O100": 3.24, "O100–H101": 0.99, "Si102–O119": 1.65}}, {"state": "the saddle", "is": "a saddle", "energy_eV": -0.01, "lengths_Å": {"H101–O119": 1.04, "Si102–O100": 2.17, "O100–H101": 1.47, "Si102–O119": 1.78}, "angles_deg": {"O100–H101–O119": 128, "Si102–O119–H101": 94, "H101–O100–Si102": 68, "O119–Si102–O100": 69}, "imaginary_wavenumber_per_cm": 264, "bonded_neighbours_Å": {"O100": "Si79 1.60, Si102 2.17", "H101": "O119 1.04", "Si102": "O114 1.65, O124 1.66, O119 1.78, O100 2.17, C105 1.86", "O119": "H101 1.04, C118 1.45, Si102 1.78"}, "bader_charges_e": {"O100": -1.58, "H101": 0.66, "Si102": 3.19, "O119": -1.35}, "gap_eV": {"r²SCAN+rVV10": 5.51, "HSE06-D3(BJ)": 6.5}, "dipole_e_Å": -0.07}, {"state": "the path's end", "is": "a minimum", "energy_eV": -1.42, "lengths_Å": {"H101–O119": 0.96, "Si102–O100": 1.62, "O100–H101": 4.05, "Si102–O119": 4.35}, "bonded_neighbours_Å": {"O100": "Si79 1.60, Si102 1.62", "H101": "O119 0.96", "Si102": "O100 1.62, O124 1.64, O114 1.64, C105 1.84", "O119": "H101 0.96, C118 1.42"}, "bader_charges_e": {"O100": -1.69, "H101": 0.58, "Si102": 3.23, "O119": -1.15}, "gap_eV": {"r²SCAN+rVV10": 4.85, "HSE06-D3(BJ)": 5.99}, "dipole_e_Å": -0.16}, {"state": "the surface after the step", "is": "a minimum", "lengths_Å": {"Si102–O100": 1.62}, "stiff_vibrations_per_cm": [1437, 2999, 3039], "bonded_neighbours_Å": {"O100": "Si79 1.61, Si102 1.62", "Si102": "O100 1.62, O114 1.64, O124 1.64, C105 1.84"}, "bader_charges_e": {"O100": -1.69, "Si102": 3.23}, "gap_eV": {"r²SCAN+rVV10": 6.04, "HSE06-D3(BJ)": 6.99}, "band_edges_from_the_vacuum_eV": {"r²SCAN+rVV10": {"highest_filled": -7.35, "lowest_empty": -1.31}, "HSE06-D3(BJ)": {"highest_filled": -8.08, "lowest_empty": -1.09}}, "dipole_e_Å": -0.01}, {"state": "the leaving gas", "is": "a molecule of CH₄O", "lengths_Å": {"H101–O119": 0.96}, "stiff_vibrations_per_cm": [1375, 1475, 1495, 1509, 2987, 3036, 3115, 3831], "bonded_neighbours_Å": {"H101": "O119 0.96", "O119": "H101 0.96, C118 1.42"}, "bader_charges_e": {"H101": 0.56, "O119": -1.11}, "homo_lumo_gap_eV": {"r²SCAN+rVV10": 6.43, "HSE06-D3(BJ)": 7.07}}]}, "structures": {"about": "Positions in Å of the reacting groups and the atoms that hold them, with the vacuum along +z. The slab is periodic in its plane, so two bonded atoms may be printed a cell apart. The minima and saddles are r²SCAN+rVV10's.", "the path's start": "Si79 11.17 6.62 14.78; O100 11.10 5.30 15.72; H101 11.90 4.76 15.90; Si102 12.35 3.42 18.06; C103 10.39 6.92 19.42; C104 10.55 5.44 19.10; C105 12.03 5.07 18.85; H106 9.34 7.17 19.61; H107 10.97 7.21 20.29; H108 10.73 7.54 18.58; H109 10.15 4.85 19.92; H110 9.96 5.19 18.22; H111 12.47 5.82 18.19; H112 12.59 5.14 19.79; C113 10.12 1.98 18.63; O114 10.98 2.60 17.67; H115 9.12 1.90 18.19; H116 10.06 2.57 19.55; H117 10.49 0.98 18.87; C118 13.74 2.80 15.78; O119 13.06 3.76 16.61; H120 13.07 2.46 14.99; H121 14.61 3.30 15.34; H122 14.06 1.94 16.37; C123 14.56 2.69 19.40; O124 13.25 2.39 18.93; H125 14.52 3.46 20.18; H126 14.98 1.78 19.83; H127 15.21 3.03 18.59", "the saddle": "Si79 11.21 6.53 14.78; O100 11.30 5.15 15.58; H101 12.49 4.34 15.33; Si102 11.97 4.14 17.38; C103 10.79 7.91 18.89; C104 10.65 6.49 18.37; C105 12.02 5.81 18.19; H106 9.81 8.38 19.02; H107 11.30 7.93 19.85; H108 11.36 8.52 18.19; H109 10.04 5.90 19.05; H110 10.11 6.50 17.42; H111 12.67 6.46 17.59; H112 12.50 5.71 19.16; C113 9.90 2.68 18.29; O114 10.56 3.30 17.17; H115 8.93 2.34 17.94; H116 9.75 3.41 19.10; H117 10.49 1.85 18.67; C118 13.86 2.67 15.66; O119 13.10 3.86 16.02; H120 13.29 2.10 14.93; H121 14.81 3.00 15.26; H122 13.99 2.08 16.56; C123 13.98 3.37 19.03; O124 12.74 3.10 18.42; H125 13.86 4.03 19.89; H126 14.41 2.42 19.37; H127 14.69 3.83 18.34", "the path's end": "Si79 11.24 6.58 14.80; O100 11.49 5.25 15.67; H101 15.35 6.16 14.82; Si102 11.64 4.36 17.01; C103 12.68 7.32 19.83; C104 11.87 6.56 18.79; C105 12.55 5.27 18.33; H106 12.18 8.23 20.14; H107 12.85 6.70 20.71; H108 13.66 7.59 19.42; H109 10.88 6.32 19.20; H110 11.69 7.21 17.93; H111 13.55 5.50 17.93; H112 12.72 4.60 19.18; C113 9.66 3.13 18.40; O114 10.07 4.03 17.37; H115 8.57 3.11 18.41; H116 10.02 3.47 19.37; H117 10.03 2.12 18.20; C118 16.59 4.66 14.67; O119 15.52 5.35 15.31; H120 16.38 4.48 13.61; H121 17.53 5.21 14.76; H122 16.71 3.70 15.17; C123 13.72 2.78 16.26; O124 12.34 2.93 16.65; H125 14.34 2.70 17.15; H126 13.80 1.87 15.68; H127 14.05 3.64 15.67"}, "run_times": ["search for the step's paths with the learned potential PET-MAD and D3(BJ) (127 atoms): 4,095 s on 16 vCPUs (AMD EPYC).", "first guesses at the step's saddles with the learned potential PET-MAD and D3(BJ) (127 atoms): 352 s on 16 vCPUs (Intel Xeon).", "searches for saddles and their ends with a learned potential, and not DFT, 3 runs (127 atoms): 74 to 234 s each on one shared H100.", "turning groups about their bonds, with no energies: 2 s on 4 vCPUs (AMD EPYC).", "relaxations with a learned potential, and not DFT, 2 runs (121 to 127 atoms): 67 to 71 s each on one shared H100.", "checks of the proposed structures with the learned potential PET-MAD and D3(BJ), 2 runs (127 atoms): 126 to 343 s each on 8 vCPUs (AMD EPYC).", "r²SCAN+rVV10 relaxation in our DFT code, with the learned potential PET-MAD choosing the steps, 12 runs (101 to 127 atoms): 33 to 115 s each on 16 vCPUs (AMD EPYC, Intel Xeon).", "r²SCAN+rVV10 single point in our DFT code, with a search for lower electronic states, 15 runs (101 to 127 atoms): 41 to 100 s each on 16 vCPUs (AMD EPYC).", "r²SCAN+rVV10 relaxation of a molecule in our DFT code, with the learned potential PET-MAD choosing the steps, 3 runs (6 to 26 atoms): 15 to 72 s each on 8 vCPUs (AMD EPYC).", "r²SCAN+rVV10 single point of a molecule in our DFT code, with a search for lower electronic states, 3 runs (6 to 26 atoms): 22 to 53 s each on 8 vCPUs (AMD EPYC).", "r²SCAN+rVV10 search for saddles and their ends in our DFT code, with the learned potential PET-MAD choosing the steps (127 atoms): 1,574 s on 16 vCPUs (AMD EPYC).", "search for the lowest product with the learned potential PET-MAD and D3(BJ) (127 atoms): 942 s on 16 vCPUs (AMD EPYC).", "rev-vdW-DF2 single point of a molecule in our DFT code, with a search for lower electronic states, 2 runs (6 to 26 atoms): 18 to 43 s each on 8 vCPUs (AMD EPYC).", "RPBE single point of a molecule in our DFT code, with a search for lower electronic states, 2 runs (6 to 26 atoms): 10 to 32 s each on 8 vCPUs (AMD EPYC).", "HSE06-D3(BJ) single point of a molecule in our DFT code, with a search for lower electronic states (26 atoms): 15 s on one H200.", "ωB97M-V single point of a molecule in our DFT code, with a search for lower electronic states (26 atoms): 16 s on one H200.", "HSE06-D3(BJ) single point of a molecule in our DFT code, with a search for lower electronic states (6 atoms): 18 s on 8 vCPUs (AMD EPYC).", "ωB97M-V single point of a molecule in our DFT code, with a search for lower electronic states (6 atoms): 59 s on 8 vCPUs (AMD EPYC).", "rev-vdW-DF2 single point in our DFT code, with a search for lower electronic states (101 atoms): 36 s on 16 vCPUs (AMD EPYC).", "RPBE single point in our DFT code, with a search for lower electronic states (101 atoms): 19 s on 16 vCPUs (AMD EPYC).", "HSE06-D3(BJ) single point in our DFT code, with a search for lower electronic states (101 atoms): 14 s on one H200.", "ωB97M-V single point in our DFT code, with a search for lower electronic states (101 atoms): 35 s on one H200.", "rev-vdW-DF2 single points on 4 structures in our DFT code, with a search for lower electronic states (127 atoms): 363 s on 16 vCPUs (Intel Xeon).", "RPBE single points on 4 structures in our DFT code, with a search for lower electronic states (127 atoms): 149 s on 16 vCPUs (AMD EPYC).", "HSE06-D3(BJ) single points on 4 structures in our DFT code, with a search for lower electronic states (127 atoms): 52 s on one H200.", "ωB97M-V single points on 4 structures in our DFT code, with a search for lower electronic states (127 atoms): 116 s on one H100.", "r²SCAN+rVV10 force constants by finite differences in our DFT code, 5 runs (101 to 127 atoms): 156 to 1,121 s each on 16 vCPUs (AMD EPYC).", "r²SCAN+rVV10 force constants by finite differences in our DFT code, 2 runs (6 to 26 atoms): 140 to 938 s each on 8 vCPUs (AMD EPYC).", "single points of a molecule or a capped cluster in HSE06-D3(BJ), ωB97M-V, r²SCAN+rVV10, in a triple-zeta basis, in our DFT code, 7 runs (6 to 32 atoms): 6 to 43 s each on 8 vCPUs (AMD EPYC, Intel Xeon).", "CCSD(T) of a molecule or a capped cluster in a triple-zeta basis, with MP2 in a quadruple-zeta one, in our DFT code, 2 runs (6 atoms): 7 to 9 s each on 8 vCPUs (AMD EPYC).", "CCSD(T) of a molecule or a capped cluster in a triple-zeta basis, with MP2 in a quadruple-zeta one, in our DFT code, 5 runs (26 to 32 atoms): 92 to 302 s each on 32 vCPUs (AMD EPYC)."]}